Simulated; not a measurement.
{"formula": "Sr2GeF8", "space_group": "C2/m", "property": "relaxed structure and formation energy", "method": {"name": "r²SCAN", "program": "dft", "known_error": "On oxides and halides in our tests, it missed measured formation enthalpies by 0.07 eV per atom and volumes by 1% on average. Its competing phases and elements may have used any of our builds. Put on one zero, their energies agreed within 0.13 meV per atom in nine of ten, but about one magnetic run in fifty ended in another state."}, "notes": ["A learned potential took the relaxation's first steps, and DFT finished it. No distortion of lower symmetry was looked for, except any that an order of spins or orbitals brings, so the crystal may be unstable against one.", "The hull is built from a list of measured and predicted phases of these elements, in the same method. Most of those were relaxed by a learned potential and then loosely by DFT, which in a few left the potential's cell as it was.", "A label such as F1 counts that element's sites, in the structure's order.", "The formation energy is relative to fcc Sr (ferromagnetic in r²SCAN, unlike the real metal; the moments lower that metal by about 8 meV per Sr atom), diamond Ge and F₂ molecules.", "Our list of phases has no other structure of this formula, so none was compared.", "The gap of a halide in r²SCAN is typically 25 to 35% too narrow, by our tests."], "caution": "Some of these results are doubtful; see the notes after them.", "structure": {"cell": {"a": 9.854, "b": 7.479, "c": 4.677, "beta": 109.62}, "sites": [["Sr", "4i", 0.336, 0, 0.644], ["Ge", "2a", 0, 0, 0], ["F", "4i", 0.111, 0, 0.7727], ["F", "4i", 0.4069, 0, 0.1931], ["F", "8j", 0.1172, 0.1695, 0.242]], "relaxed_in": "r²SCAN", "before_relaxation": {"source": "a calculated one from the Alexandria database", "space_group": "C2/m", "cell": {"a": 10.002, "b": 7.604, "c": 4.73, "beta": 109.63}, "sites": [["Sr", "4i", 0.3371, 0, 0.6465], ["Ge", "2a", 0, 0, 0], ["F", "4i", 0.1121, 0, 0.7747], ["F", "4i", 0.4084, 0, 0.196], ["F", "8j", 0.1176, 0.1696, 0.2444]]}}, "values": {"formation_energy_eV_per_atom": -3.556, "energy_above_hull_meV_per_atom": 22, "cohesive_energy_eV_per_atom": 4.87, "band_gap_eV": 6.3, "gap_is_direct": true, "least_direct_gap_eV": 6.3, "density_g_per_cm3": 4.09, "volume_Å3_per_atom": 14.76, "magnetic_order": "none", "dimensions_of_bonding": 3, "is_polar": false, "nearest_neighbours_Å": {"Ge–F": 1.76, "Sr–F": 2.39}, "neighbours": {"Sr": "8 F at 2.39 to 2.66 Å [SrF₈ triangular dodecahedron]", "Ge": "6 F (2 at 1.76 and 4 at 1.83 Å) [GeF₆ octahedron]", "F1": "1 Ge at 1.76 Å and 1 Sr at 2.49 Å", "F2": "3 Sr (1 at 2.39, 1 at 2.42 and 1 at 2.43 Å)", "F3": "1 Ge at 1.83 Å and 2 Sr at 2.54 and 2.66 Å"}, "shortest_distances_of_other_pairs_Å": {"Sr–Ge": 3.65, "Sr–Sr": 3.78}, "lowest_mixture_of_other_formulas": [{"formula": "SrGeF6", "space_group": "R-3m", "share_of_atoms": 0.727, "formation_energy_eV_per_atom": -3.331, "structure_is_by_analogy": true}, {"formula": "SrF2", "space_group": "Fm-3m", "share_of_atoms": 0.273, "formation_energy_eV_per_atom": -4.24, "structure_is_from": "the Materials Project"}], "energy_above_that_mixture_meV_per_atom": 22}, "notes_on_the_results": {"notes": ["In a separate calculation of its elastic constants at 0 K, a strain lowered the structure's energy, so it came out mechanically unstable. These values are for it undistorted.", "Through its 8 F, Sr shares edges with 4 Sr and 1 Ge, and corners with 2 Sr and 3 Ge. Through its 6 F, Ge shares edges with 2 Sr, and corners with 6 Sr.", "No moments survive from a start with parallel spins.", "The band gap is direct, at Γ."]}, "run_times": {"relaxation_and_ground_state": ["The learned potential PET-MAD, first guess at the structure, which DFT may not use (11 atoms): 13 s on 4 vCPUs (Intel Xeon).", "r²SCAN single point, 2 runs (11 atoms): 10 s (60 k-points, spin-polarised) and 13 s (256 k-points) on 4 vCPUs (AMD EPYC).", "r²SCAN relaxation (11 atoms, 60 k-points, 4 steps): 16 s on 4 vCPUs (AMD EPYC).", "r²SCAN single point with band energies (11 atoms, 60 k-points, bands at 117 k-points): 7 s on 16 vCPUs (AMD EPYC).", "r²SCAN single point with band energies (11 atoms, 60 k-points, bands at 13 k-points): 8 s on 4 vCPUs (AMD EPYC).", "Together these used 5.9 vCPU-minutes."]}}